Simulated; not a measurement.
{"material": "amorphous SiO₂/largely crystalline HfO₂ with an oxide layer of 75% Al and 25% Zr", "family": "dipole layers between amorphous silica and largely crystalline hafnia", "design": {"dopant": "Al", "codopant": "Zr", "share": 25}, "added_cations_1e14_per_cm2": {"Al": 5.44, "Zr": 1.81}, "method": "Learned potentials made this structure. NEP89 quenched the two films, and PET-MAD relaxed them, and then, with every mass set to 25 u, melted the middle of the stack at 5000 K, held it at 3200 K for 4.5 ps, cooled it to 1400 K in 9 ps and then to 100 K, and relaxed it. r²SCAN at 500 eV (PAW, Γ point, dipole correction) then relaxed it for up to 12 steps, towards 0.12 eV/Å. Atoms tagged 0 stayed where the potentials put them, and those tagged 2 moved as one body. The undoped stacks' and crystalline oxides' values were calculated beforehand in the DFT code, with the same PAW files. A threshold shift is the vacuum step of a blank, which is the same stack with a layer of HfO₂, less this stack's.", "check_against_measurements": "This method missed its check: for six elements, differences between mean shifts were 0.32 V off, where 0.25 was allowed and predicting no change gives 0.44. That supports a large change's direction, and not its size. The other quantities are unchecked. Measured with Al alone, in other stacks: +40 mV for each 10¹⁴/cm² (Suarez-Segovia et al., IEEE Electron Device Letters), and +0.12 V for 0.56 nm of its oxide (Zheng et al., IEEE Transactions on Electron Devices, 2022). No measured shift was compared for Zr.", "limits": "There is no silicon channel, gate metal or fixed charge, and the layer was put at the interface by hand. The potentials have no explicit long-range electrostatics. PET-MAD's energies favour large dipoles more than r²SCAN's do, so it probably exaggerates differences between layers. The slab's free faces can set its gap. The melt's height is fixed by an assumed volume for each oxide, which the added thickness mostly repeats.", "note": "This is one small glass. Its step scatters from glass to glass by 0.6 to 1.2 V, depending on the layer, so only the mean of many is a prediction. A state's shares are as the DFT code divides it among the atoms, and another division would give other shares.", "zero_of_the_shifts": "The blank only adds HfO₂ to HfO₂, which should shift nothing, yet its vacuum step lies 0.26 ± 0.05 V from that of the stack with no layer, for an unknown cause. So the zero of these shifts is unsure by about that much, and those from the blank were mostly more negative than the measured ones.", "threshold_shift_of_all_cells_V": {"mean": 0.137, "standard_error": 0.077, "cells": 126, "mean_from_the_stack_with_no_layer": 0.397}, "r2SCAN": {"vacuum_step_hafnia_less_silica_eV": -2.698, "slab_gap_eV": 3.743, "highest_filled_state_shares": {"O": 0.95, "Si": 0.01, "Hf": 0.01, "Al": 0.03, "Zr": 0.0}, "lowest_empty_state_shares": {"O": 0.42, "Si": 0.0, "Hf": 0.58, "Al": 0.0, "Zr": 0.0}, "threshold_shift_V": 0.921, "largest_force_left_eV_per_angstrom": 0.091, "dopants": {"Al": {"effective_coordination_number": 3.94, "oxygen_bond_angstrom": 1.762, "share_of_its_oxygens_on_Si": 0.24, "share_of_its_oxygens_on_Hf": 0.76}, "Zr": {"effective_coordination_number": 5.45, "oxygen_bond_angstrom": 2.101, "share_of_its_oxygens_on_Si": 0.42, "share_of_its_oxygens_on_Hf": 0.75}}, "Si_O_Si_bridges": 43, "oxygens_on_one_Si": 11, "O_O_bonds": 0}, "structure_from_the_learned_potentials": {"cell_angstrom": [10.5, 10.5, 29.0], "elements": "O O Si O Si Si Si O O O O Si O O O O O O O Si O Si O Si O Si Si O O Si O Si O O O O O Si O O Si O Si Si O O Si O O O O Si Si O O O Si O Si O O O O O O O O Si O Si Si O O O O O Hf O O Hf Hf Hf O O Hf O O O O O Hf O O Hf Hf Hf Hf O O O O O Hf O Hf O O O Hf O O O O O O O Hf Hf Hf Hf Hf O Hf Hf O O O O O O Hf O O Hf O O O Hf O O Hf O O O Al O Al O O Al Zr O O O O Zr O O Al Al O O O Al O", "tags": "101011100100100101101010100100100100001110111010000001001110011101100010112121111111211222211212121111211221211222221111112121111111211112211111111111111111111111111", "positions_angstrom": [[3.392, 1.205, 9.934], [4.858, 1.587, 7.626], [5.064, 6.985, 9.488], [4.294, 5.002, 6.704], [9.921, 2.751, 12.231], [3.568, 0.988, 11.514], [2.276, 3.505, 12.928], [9.667, 4.363, 6.108], [8.791, 8.791, 8.252], [10.237, 1.203, 12.477], [9.619, 6.216, 7.772], [8.195, 3.984, 6.729], [3.104, 4.718, 12.269], [8.882, 0.385, 5.157], [7.023, 5.058, 6.373], [9.324, 3.174, 10.773], [2.601, 3.229, 5.892], [0.766, 8.421, 16.541], [9.386, 10.058, 14.69], [2.325, 1.642, 5.993], [2.741, 2.058, 12.362], [7.65, 1.052, 6.003], [1.603, 9.476, 13.975], [9.894, 7.629, 8.508], [9.698, 9.746, 19.099], [5.708, 5.776, 6.961], [1.197, 8.036, 6.232], [7.944, 7.805, 11.203], [0.794, 8.129, 7.83], [0.125, 5.529, 6.678], [4.596, 6.241, 10.847], [8.999, 10.402, 8.257], [2.305, 1.253, 7.596], [4.912, 6.04, 13.619], [0.942, 1.291, 5.25], [7.701, 0.554, 7.555], [5.988, 5.991, 8.548], [3.509, 1.893, 8.503], [7.153, 10.326, 10.993], [5.801, 8.354, 9.926], [3.896, 6.119, 12.317], [0.524, 9.231, 5.38], [6.694, 8.789, 11.198], [2.873, 8.887, 13.111], [8.942, 3.504, 13.404], [8.339, 3.732, 8.326], [7.345, 2.981, 13.886], [3.242, 3.494, 8.512], [4.696, 9.592, 7.069], [5.389, 7.23, 6.299], [7.774, 2.646, 5.95], [4.857, 0.524, 6.368], [4.173, 8.086, 6.977], [6.917, 2.272, 10.026], [3.883, 7.493, 8.47], [3.593, 0.827, 5.384], [8.457, 2.565, 9.537], [5.52, 6.783, 15.962], [9.508, 7.575, 11.524], [1.544, 5.079, 7.338], [6.196, 0.616, 5.469], [7.391, 1.995, 12.547], [5.119, 1.218, 11.824], [10.188, 7.381, 10.063], [0.556, 6.672, 5.611], [9.155, 1.05, 9.428], [3.905, 8.714, 14.393], [10.387, 0.167, 5.737], [2.803, 8.039, 6.116], [2.924, 4.26, 7.107], [6.636, 1.321, 11.313], [10.269, 0.291, 7.347], [5.024, 2.78, 20.575], [8.454, 1.23, 21.052], [6.034, 4.547, 22.019], [1.826, 2.641, 17.205], [1.76, 6.294, 22.996], [5.011, 6.276, 20.505], [2.415, 3.54, 14.533], [2.711, 8.958, 16.123], [4.749, 6.932, 17.913], [9.372, 8.324, 15.686], [9.504, 6.739, 17.367], [8.362, 8.092, 21.011], [9.445, 1.045, 22.774], [3.503, 4.269, 19.174], [6.23, 9.898, 15.454], [6.033, 1.047, 22.027], [8.231, 2.795, 23.121], [3.089, 8.045, 22.958], [6.922, 6.299, 21.401], [10.138, 8.824, 12.278], [7.94, 7.297, 14.582], [1.76, 9.791, 23.0], [4.077, 8.05, 21.129], [6.923, 2.796, 21.402], [9.117, 1.203, 19.063], [8.229, 6.289, 23.116], [7.925, 6.013, 19.478], [0.125, 4.579, 15.739], [1.213, 5.259, 18.553], [2.446, 9.82, 21.054], [9.446, 4.545, 22.761], [0.122, 1.778, 15.21], [5.963, 8.108, 14.487], [3.085, 1.043, 22.947], [0.008, 2.787, 22.058], [8.67, 0.958, 17.232], [6.923, 9.797, 21.404], [7.159, 3.121, 19.238], [2.481, 6.138, 21.128], [8.228, 9.791, 23.127], [0.007, 6.292, 22.06], [0.007, 9.791, 22.069], [6.032, 8.047, 22.028], [0.72, 4.54, 23.834], [4.039, 4.542, 21.149], [4.001, 1.058, 21.075], [5.375, 4.797, 15.349], [5.146, 3.136, 18.361], [1.538, 3.178, 19.127], [3.508, 0.576, 15.818], [9.445, 8.045, 22.77], [0.839, 6.24, 16.673], [3.087, 4.547, 22.946], [3.51, 1.638, 18.943], [0.704, 1.229, 19.494], [4.9, 9.804, 20.606], [8.076, 8.806, 17.144], [2.11, 10.151, 17.745], [8.72, 7.848, 18.875], [7.241, 10.316, 19.433], [0.719, 1.045, 23.843], [6.355, 9.739, 17.667], [9.533, 6.175, 12.356], [3.165, 7.68, 19.267], [9.88, 3.309, 18.953], [1.758, 2.792, 22.994], [0.718, 8.039, 23.841], [8.435, 4.344, 21.097], [1.148, 9.682, 19.404], [2.833, 6.887, 16.667], [5.765, 1.235, 17.461], [2.476, 2.85, 21.092], [1.087, 3.106, 15.605], [5.545, 4.991, 17.582], [0.031, 10.179, 13.281], [6.315, 7.912, 18.734], [0.022, 6.856, 14.821], [8.503, 4.343, 19.327], [9.182, 5.538, 14.148], [4.496, 8.897, 17.23], [7.573, 1.888, 15.094], [5.909, 8.627, 12.593], [7.299, 4.557, 14.737], [5.383, 1.377, 15.448], [2.864, 7.395, 12.463], [0.455, 7.728, 19.566], [2.864, 1.19, 17.343], [9.1, 1.114, 15.57], [0.73, 3.683, 12.483], [3.18, 9.978, 11.953], [5.631, 3.002, 14.083], [1.764, 6.583, 19.566], [4.593, 3.112, 16.365]]}, "structure_after_r2SCAN": {"cell_angstrom": [10.5, 10.5, 29.0], "elements": "O O Si O Si Si Si O O O O Si O O O O O O O Si O Si O Si O Si Si O O Si O Si O O O O O Si O O Si O Si Si O O Si O O O O Si Si O O O Si O Si O O O O O O O O Si O Si Si O O O O O Hf O O Hf Hf Hf O O Hf O O O O O Hf O O Hf Hf Hf Hf O O O O O Hf O Hf O O O Hf O O O O O O O Hf Hf Hf Hf Hf O Hf Hf O O O O O O Hf O O Hf O O O Hf O O Hf O O O Al O Al O O Al Zr O O O O Zr O O Al Al O O O Al O", "tags": "101011100100100101101010100100100100001110111010000001001110011101100010112121111111211222211212121111211221211222221111112121111111211112211111111111111111111111111", "positions_angstrom": [[3.424, 1.236, 9.946], [4.858, 1.587, 7.626], [5.09, 7.02, 9.467], [4.294, 5.002, 6.704], [9.946, 2.842, 12.189], [3.603, 1.045, 11.52], [2.307, 3.586, 12.886], [9.667, 4.363, 6.108], [8.791, 8.791, 8.252], [10.263, 1.296, 12.438], [9.619, 6.216, 7.772], [8.195, 3.984, 6.729], [3.132, 4.792, 12.216], [8.882, 0.385, 5.157], [7.023, 5.058, 6.373], [9.337, 3.225, 10.734], [2.601, 3.229, 5.892], [0.789, 8.593, 16.498], [9.398, 10.216, 14.653], [2.325, 1.642, 5.993], [2.795, 2.126, 12.378], [7.65, 1.052, 6.003], [1.603, 9.576, 13.941], [9.894, 7.629, 8.508], [9.7, 9.944, 19.064], [5.708, 5.776, 6.961], [1.197, 8.036, 6.232], [7.956, 7.836, 11.194], [0.794, 8.129, 7.83], [0.125, 5.529, 6.678], [4.64, 6.334, 10.858], [8.999, 10.402, 8.257], [2.305, 1.253, 7.596], [4.907, 6.141, 13.606], [0.942, 1.291, 5.25], [7.701, 0.554, 7.555], [5.988, 5.991, 8.548], [3.509, 1.893, 8.503], [7.189, 10.363, 10.997], [5.849, 8.396, 9.86], [3.904, 6.2, 12.297], [0.524, 9.231, 5.38], [6.711, 8.828, 11.153], [2.873, 8.963, 13.091], [8.962, 3.625, 13.346], [8.339, 3.732, 8.326], [7.379, 3.111, 13.833], [3.242, 3.494, 8.512], [4.696, 9.592, 7.069], [5.389, 7.23, 6.299], [7.774, 2.646, 5.95], [4.857, 0.524, 6.368], [4.173, 8.086, 6.977], [6.927, 2.295, 10.031], [3.883, 7.493, 8.47], [3.593, 0.827, 5.384], [8.464, 2.575, 9.525], [5.56, 6.955, 15.924], [9.524, 7.638, 11.508], [1.544, 5.079, 7.338], [6.196, 0.616, 5.469], [7.429, 2.043, 12.55], [5.154, 1.239, 11.858], [10.213, 7.426, 10.062], [0.556, 6.672, 5.611], [9.16, 1.061, 9.425], [3.92, 8.849, 14.366], [10.387, 0.167, 5.737], [2.803, 8.039, 6.116], [2.924, 4.26, 7.107], [6.666, 1.355, 11.326], [10.269, 0.291, 7.347], [5.035, 2.99, 20.52], [8.459, 1.427, 21.001], [6.044, 4.758, 21.957], [1.85, 2.825, 17.16], [1.769, 6.504, 22.934], [5.023, 6.485, 20.452], [2.432, 3.667, 14.49], [2.724, 9.136, 16.086], [4.781, 7.111, 17.856], [9.378, 8.478, 15.636], [9.53, 6.936, 17.332], [8.371, 8.299, 20.953], [9.454, 1.256, 22.711], [3.527, 4.477, 19.109], [6.241, 10.076, 15.393], [6.042, 1.258, 21.964], [8.24, 3.005, 23.058], [3.098, 8.256, 22.895], [6.932, 6.51, 21.338], [10.124, 8.902, 12.266], [7.954, 7.456, 14.546], [1.769, 10.002, 22.937], [4.086, 8.267, 21.067], [6.932, 3.007, 21.339], [9.119, 1.4, 19.008], [8.238, 6.5, 23.054], [7.936, 6.209, 19.441], [0.156, 4.743, 15.706], [1.224, 5.455, 18.527], [2.457, 10.027, 20.999], [9.456, 4.756, 22.699], [0.135, 1.948, 15.182], [5.99, 8.281, 14.447], [3.094, 1.254, 22.885], [0.017, 2.998, 21.995], [8.689, 1.137, 17.183], [6.932, 10.008, 21.342], [7.181, 3.307, 19.184], [2.49, 6.35, 21.071], [8.237, 10.002, 23.064], [0.016, 6.503, 21.998], [0.016, 10.002, 22.007], [6.041, 8.258, 21.966], [0.729, 4.751, 23.771], [4.047, 4.754, 21.082], [4.01, 1.27, 21.011], [5.427, 4.973, 15.295], [5.17, 3.324, 18.294], [1.538, 3.378, 19.066], [3.522, 0.758, 15.774], [9.454, 8.256, 22.707], [0.864, 6.421, 16.623], [3.096, 4.758, 22.883], [3.527, 1.835, 18.888], [0.708, 1.43, 19.45], [4.909, 10.019, 20.544], [8.106, 9.015, 17.103], [2.121, 10.344, 17.7], [8.734, 8.049, 18.813], [7.246, 10.531, 19.375], [0.729, 1.256, 23.78], [6.369, 9.936, 17.601], [9.582, 6.247, 12.347], [3.19, 7.877, 19.213], [9.889, 3.514, 18.895], [1.768, 3.003, 22.932], [0.728, 8.25, 23.779], [8.458, 4.538, 21.034], [1.146, 9.892, 19.354], [2.86, 7.058, 16.634], [5.766, 1.42, 17.4], [2.479, 3.062, 21.029], [1.106, 3.268, 15.561], [5.601, 5.171, 17.549], [0.032, 10.274, 13.232], [6.343, 8.114, 18.688], [0.036, 7.015, 14.791], [8.512, 4.544, 19.262], [9.215, 5.663, 14.137], [4.522, 9.075, 17.182], [7.589, 2.052, 15.072], [5.898, 8.676, 12.534], [7.346, 4.7, 14.71], [5.387, 1.56, 15.374], [2.857, 7.461, 12.475], [0.478, 7.933, 19.539], [2.882, 1.37, 17.297], [9.118, 1.275, 15.522], [0.768, 3.755, 12.425], [3.19, 10.037, 11.931], [5.668, 3.17, 14.009], [1.786, 6.793, 19.509], [4.625, 3.305, 16.297]]}, "run_times": ["melt and quench of 2 cells with the learned potential PET-MAD, 64 runs (165 atoms): 2,112 to 6,407 s each on 4 vCPUs (AMD EPYC, Intel Xeon).", "r²SCAN relaxation, 128 runs (165 atoms): 99 to 1,020 s each on 16 vCPUs (AMD EPYC, Intel Xeon).", "HSE06 single point, 3 runs (165 atoms): 383 to 416 s each on 16 vCPUs (AMD EPYC)."]}